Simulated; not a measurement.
{"formula": "TiTaB2", "space_group": "Amm2", "property": "relaxed structure and formation energy", "method": {"name": "r²SCAN", "program": "dft", "known_error": "On alloys and other crystals with few anions or none in our tests, it missed measured formation enthalpies by 0.05 eV per atom and volumes by 1.5% on average. Its competing phases and elements may have used any of our builds. Put on one zero, their energies agreed within 0.13 meV per atom in nine of ten, but about one magnetic run in fifty ended in another state."}, "notes": ["A learned potential took the relaxation's first steps, and DFT finished it. No distortion of lower symmetry was looked for, except any that an order of spins or orbitals brings, so the crystal may be unstable against one.", "The values with spin–orbit coupling rest on a further run, with no atom moved. All the others leave it out.", "The hull is built from a list of measured and predicted phases of these elements, in the same method. Most of those were relaxed by a learned potential and then loosely by DFT, which in a few left the potential's cell as it was.", "In our tests the cohesive energies of 22 transition metals missed by 0.4 eV per atom on average, and a compound carries its elements' errors in proportion.", "The states at the Fermi level are averaged over about 0.1 eV.", "A label such as B1 counts that element's sites, in the structure's order.", "The formation energy is relative to ω-Ti (lower in r²SCAN than its usual form), bcc Ta and α-rhombohedral B.", "Our list of phases has no other structure of this formula, so none was compared."], "values": {"formation_energy_eV_per_atom": -0.912, "energy_above_hull_meV_per_atom": 0, "cohesive_energy_eV_per_atom": 7.17, "band_gap_eV": 0.0, "states_at_fermi_level_per_eV_per_atom": 0.36, "unenhanced_sommerfeld_coefficient_mJ_per_K2_per_mol_of_atoms": 0.86, "density_g_per_cm3": 9.56, "volume_Å3_per_atom": 10.87, "magnetic_order": "none", "formation_energy_with_spin_orbit_eV_per_atom": -0.911, "band_gap_with_spin_orbit_eV": 0.0, "states_at_fermi_level_with_spin_orbit_per_eV_per_atom": 0.37, "dimensions_of_bonding": 3, "is_polar": true, "nearest_neighbours_Å": {"B–B": 1.84, "Ti–B": 2.37, "Ta–B": 2.38}, "neighbours": {"Ti": "7 B (4 at 2.37, 2 at 2.39 and 1 at 2.56 Å), 6 Ta (4 at 2.88 and 2 at 2.94 Å) and 4 Ti (2 at 3.09 and 2 at 3.27 Å)", "Ta": "7 B (4 at 2.38, 2 at 2.41 and 1 at 2.53 Å), 6 Ti (4 at 2.88 and 2 at 2.94 Å) and 4 Ta (2 at 3.09 and 2 at 3.27 Å)", "B1": "2 B at 1.84 Å (114° apart), 4 Ta at 2.38 Å and 3 Ti (2 at 2.39 and 1 at 2.56 Å)", "B2": "2 B at 1.84 Å (114° apart), 4 Ti at 2.37 Å and 3 Ta (2 at 2.41 and 1 at 2.53 Å)"}, "lowest_mixture_of_other_formulas": [{"formula": "TiTa3B4", "space_group": "Pmm2", "share_of_atoms": 0.667, "formation_energy_eV_per_atom": -0.907, "structure_is_from": "the Materials Project"}, {"formula": "TiB", "space_group": "Pnma", "share_of_atoms": 0.333, "formation_energy_eV_per_atom": -0.893, "structure_is_from": "the Materials Project"}], "energy_above_that_mixture_meV_per_atom": -10}, "structure": {"cell": {"a": 3.085, "b": 3.274, "c": 8.609}, "sites": [["Ti", "2a", 0, 0, 0], ["Ta", "2b", 0.5, 0, 0.2909], ["B", "2a", 0, 0, 0.7023], ["B", "2b", 0.5, 0, 0.5853]], "relaxed_in": "r²SCAN", "before_relaxation": {"source": "a calculated one from the Open Quantum Materials Database", "space_group": "Amm2", "cell": {"a": 3.091, "b": 3.282, "c": 8.628}, "sites": [["Ti", "2a", 0, 0, 0], ["Ta", "2b", 0.5, 0, 0.2909], ["B", "2a", 0, 0, 0.7014], ["B", "2b", 0.5, 0, 0.5854]]}}, "notes_on_the_results": {"notes": ["The relaxed crystal is itself among the listed phases, one built by analogy with a form of TiNbB₂.", "No lower state came from starting with parallel or opposed spins."]}, "run_times": {"relaxation_and_ground_state": ["The learned potential PET-MAD, first guess at the structure, which DFT may not use (4 atoms): 10 s on 4 vCPUs (Intel Xeon).", "r²SCAN single point, 9 runs: from 7 s (4 atoms, 200 k-points, spin-polarised) to 27 s (8 atoms, 384 k-points, spin-polarised, light settings) on 4 vCPUs (AMD EPYC), summing to 2.5 min.", "r²SCAN relaxation (4 atoms, 864 k-points, 6 steps): 15 s on 4 vCPUs (AMD EPYC).", "r²SCAN relaxation (4 atoms, 4,800 k-points, 5 steps): 16 s on 16 vCPUs (AMD EPYC).", "r²SCAN single point with band energies (4 atoms, 1,056 k-points, bands at 713 k-points): 20 s on 4 vCPUs (AMD EPYC).", "r²SCAN single point with density of states (4 atoms, 4,000 k-points): 22 s on 4 vCPUs (AMD EPYC).", "r²SCAN+SOC single point with density of states (4 atoms, 4,000 k-points): 22 s on 16 vCPUs (AMD EPYC).", "Together these used 24 vCPU-minutes."]}}